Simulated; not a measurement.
{"formula": "Cs2CuNbSe4", "space_group": "Fddd", "property": "the band gap in LAK, TASK, mTASK or HLE17, semilocal stand-ins for a hybrid", "method": {"name": "a meta-GGA made for gaps, starting from the crystal as relaxed in r²SCAN+rVV10", "program": "VASP 6.6.1", "settings": {"functional": "HLE17"}, "run_in": "HLE17", "in_general": "Each meta-GGA is self-consistent on the ground state's structure and magnetic order, without spin–orbit coupling. Against measured gaps, our mean signed errors for s–p semiconductors and for insulators over 4.5 eV were: TASK +0.1 and −0.5 eV, mTASK +0.4 and +0.5, LAK −0.2 and −2.4, HLE17 −0.3 and −1.7, and r²SCAN −0.6 and −2.5. All were low for oxides with empty d shells, and TASK averaged −0.7 in oxides and fluorides. VASP gives the levels, and our own scripts find the band edges. Any check in GPAW calls Libxc through a wrapper of our own for LAK and HLE17, and makes some of its PAW files afresh.", "caveats": ["HLE17's authors scaled its exchange and correlation empirically, partly to match semiconductors' measured band gaps, and this crystal may have been among those used."]}, "values": {"band_gap_in_HLE17_in_eV": 1.87, "excess_of_the_least_direct_gap_over_the_band_gap_in_HLE17_in_eV": 0.26}, "structure": {"origin_choice": 2, "cell": {"a": 5.773, "b": 14.454, "c": 25.259}, "sites": [["Cs", "16g", 0.125, 0.125, 0.4461], ["Cu", "8a", 0.125, 0.125, 0.125], ["Nb", "8b", 0.125, 0.125, 0.625], ["Se", "32h", 0.1219, 0.2796, 0.9295]], "relaxed_in": "r²SCAN+rVV10", "starting_structure": "a measured one from the Crystallography Open Database"}, "notes_on_the_results": {"notes": ["Band gap in HLE17, by VASP, on the structure that r²SCAN+rVV10 gave: 1.87 eV, indirect, from a point near k = (0.56, 0, 0) to Γ. The least direct gap is 2.13 eV, at a point near k = (0.6, 0, 0). Here k is in the reciprocal axes of the conventional cell.", "Band gap in r²SCAN+rVV10 itself, by our DFT code in the ground state: 1.87 eV, indirect, from a point near k = (0.57, 0.08, 0.08) to Γ."]}, "run_times": {"this_calculation": ["VASP, HLE17 ground state and band-edge search (16 atoms, 20 k-points): 21 min on 16 vCPUs (AMD EPYC)."]}}